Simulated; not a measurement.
{"formula": "Li2Sr4Al2Ta2ON8", "space_group": "P2_1/c", "property": "effective masses", "method": {"name": "r²SCAN without spin–orbit coupling or phonons, as the bare bands' conductivity masses, averaged over each edge's carriers at 300 K", "program": "The DFT code and BoltzTraP2 26.3.1", "known_error": "In our tests against HSE06 with spin–orbit coupling, r²SCAN's mean masses were 8% off for the electrons of 12 semiconductors and 13% off for the holes of nine, which were mostly too light."}, "notes": ["A carrier's mass is the harmonic mean over directions.", "The distance to the next band is the least at one k-point, among the states within 0.1 eV of the edge.", "Coordinates of k are in the reciprocal axes of the conventional cell.", "The remaining notes are on the crystal's structure and ground state.", "The gap in r²SCAN is typically 20 to 30% too narrow, by our tests."], "structure": {"cell": {"a": 6.006, "b": 9.996, "c": 10.853, "beta": 120.11}, "sites": [["Li", "4e", 0.3079, 0.0121, 0.0034], ["Sr", "4e", 0.0662, 0.2431, 0.0718], ["Sr", "4e", 0.2622, 0.5642, 0.7967], ["Al", "4e", 0.3849, 0.2463, 0.9027], ["Ta", "4e", 0.2754, 0.599, 0.24], ["O", "2a", 0, 0, 0], ["N", "4e", 0.0676, 0.1671, 0.3305], ["N", "4e", 0.3153, 0.0871, 0.7965], ["N", "4e", 0.3839, 0.632, 0.1011], ["N", "4e", 0.4964, 0.6959, 0.411]], "relaxed_in": "r²SCAN", "starting_structure": "a calculated one from the Materials Project"}, "values": {"electron_mass_mₑ": 0.5, "electron_masses_by_direction_mₑ": {"at 13° from the normal to the ab plane": 0.41, "at 13° from a": 0.56, "along b": 0.57}, "electron_density_of_states_mass_mₑ": 0.49, "effective_density_of_conduction_states_at_300_K_per_cm3": 8.7e+18, "conduction_bottom_at": "Γ", "distance_to_the_next_conduction_band_eV": 0.35, "hole_mass_mₑ": 2.4, "hole_masses_by_direction_mₑ": {"along b": 1.7, "normal to the ab plane": 2.1, "along a": 5.2}, "hole_density_of_states_mass_mₑ": 2.4, "effective_density_of_valence_states_at_300_K_per_cm3": 9.4e+19, "valence_top_at": "zone-boundary point k = (0.5, 0, 0)", "distance_to_the_next_valence_band_eV": 0.09}, "ground_state": {"method": "r²SCAN", "program": "dft", "energy_above_hull_meV_per_atom": 4, "magnetic_order": "none"}, "run_times": {"this_property": ["r²SCAN single point with band energies, 6 runs (38 atoms, 20 k-points): from 17 s (bands at 38 k-points) to 76 s (bands at 320 k-points) on 16 vCPUs (AMD EPYC), summing to 4.8 min.", "BoltzTraP2, band interpolation and Boltzmann transport (38 atoms, 9 bands, 548 irreducible k-points): 29 s on 4 vCPUs (AMD EPYC).", "Together these used 78 vCPU-minutes."]}}